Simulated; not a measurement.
{"formula": "PbSe", "space_group": "Fm-3m", "property": "point defect", "of": {"defect": "interstitial Pb"}, "method": {"name": "HSE06 supercell at one k-point, with the atoms held where r²SCAN+rVV10 left them after a search in PBEsol, and corrected for its size", "program": "VASP 6.6.1, with our DFT code for the band gap and the permittivities, and pydefect 0.10.1 for the correction", "known_error": "This sort of defect wasn't checked systematically, but donors' levels deeper than 0.1 eV were 0.3 eV from measured ones on average, and anion vacancies' 0.5 eV."}, "notes": ["Charges from +4 to 0 were calculated, in a supercell of 54 atoms whose images lie 13.0 Å apart. There, at one mean-value k-point, away from Γ, VASP relaxed ten defect structures with PBEsol, and then, with r²SCAN+rVV10, the best at each charge that the defect held. A relaxation stops, often at its first step in the second functional, once it is predicted to gain under 4 meV more in the first or 8 meV in the second, and that gain is counted. One that runs out of steps may have up to 50 meV left. The size correction (after Kumagai and Oba) uses a static permittivity of over 200.", "Only the nearest neighbours are listed, so longer bonds may be left out.", "A shallow level's depth isn't the hybrid's own, since the model takes its mass and permittivity from the study in r²SCAN.", "The remaining notes are on the crystal's structure and ground state.", "Without spin–orbit coupling, the gap in r²SCAN+rVV10 of a compound of Pb, Bi or Po can be far wider than the real one, as it is in PbTe and Bi₂Te₃.", "With spin–orbit coupling a gap in r²SCAN+rVV10 is usually too narrow, so it needn't be nearer the real one than the gap without."], "caution": "Some of these results are doubtful; see the notes after them.", "values": {"host_band_gap_eV": 0.72, "stable_charges": [2, 1, 0], "further_charges_may_be_stable": true, "transition_levels": [{"charges": "+2/+1", "above_valence_band_eV": 0.72, "below_conduction_band_eV": 0.0, "kind": "shallow donor"}, {"charges": "+1/0", "above_valence_band_eV": 0.72, "below_conduction_band_eV": 0.0, "kind": "shallow donor"}]}, "structure": {"cell": {"a": 6.14}, "sites": [["Pb", "4a", 0, 0, 0], ["Se", "4b", 0.5, 0.5, 0.5]], "relaxed_in": "r²SCAN+rVV10", "starting_structure": "a calculated one from the Materials Project"}, "ground_state": {"method": "r²SCAN+rVV10", "program": "our DFT code", "energy_above_hull_meV_per_atom": 0, "magnetic_order": "none"}, "notes_on_the_results": {"notes": ["VASP then ran HSE06 on three of the defect's structures and on the perfect cell, with the atoms held. Those are the states that were stable in r²SCAN or might become so, and the hybrid hasn't tested any other charge. The valence-band top is the perfect cell's highest level, moved by r²SCAN's step from its k-point to the true top, and the gap of 0.7 eV is HSE06's by our DFT code. Spin–orbit coupling is left out, and may narrow that gap by up to about 1 eV.", "As the Fermi level rises through the gap, the defect's charge goes from +2 to +1, then 0. (+2/+1) is shallow: no deeper state of its electron was found, and a hydrogen-like model with a calculated band mass of 0.17 free-electron masses binds it by under 0.01 eV. (+1/0) is shallow: no deeper state of its electron was found, and a hydrogen-like model with a calculated band mass of 0.17 free-electron masses binds it by under 0.01 eV. No negative state was found to be stable in the gap.", "Counting from the valence-band top, the study from r²SCAN+rVV10's energies, in the same gap, has (+2/0) at 0.69 eV.", "At a charge of +2, it has 4 Se at 2.85 to 2.96 Å and 4 Pb at 3.07 to 3.21 Å.", "No run was made at a negative charge, since the search stops where PBEsol shows no level of the defect's own for more electrons, so such a state isn't ruled out.", "The remaining notes are on the crystal's structure and ground state.", "The crystal's relaxation began in space group Pnma with 8 atoms in the primitive cell, and ended within 0.03 Å of the higher symmetry of space group Fm-3m.", "An estimate puts this formula's other structure higher. It rests on a stored DFT result in our DFT code's r²SCAN+rVV10."]}, "run_times": {"this_property": ["Our DFT code, r²SCAN single point, 2 runs (2 atoms): 3 s (6×6×6 k-mesh) and 4 s (9×9×9 k-mesh) on 4 vCPUs (AMD EPYC).", "Our DFT code, r²SCAN single point with band energies, 3 runs (2 atoms, 7×7×7 k-mesh): from 3 s (bands at 73 k-points) to 4 s (bands at 4 k-points) on 4 vCPUs (AMD EPYC), summing to 10 s.", "Our DFT code, HSE06 single point (2 atoms, 6×6×6 k-mesh): 6 s on 16 vCPUs (AMD EPYC).", "Our DFT code, r²SCAN DFPT Γ-point phonons, permittivity and Born charges with their ground state (2 atoms, 9×9×9 k-mesh, further k-points of its own for the field's response): 20 s on 4 vCPUs (AMD EPYC).", "Our DFT code, r²SCAN DFPT Γ-point phonons with their ground state (2 atoms, 14×14×14 k-mesh): 7 s on 16 vCPUs (AMD EPYC).", "pydefect, finite-size charge corrections, 12 runs: 2 to 3 s each on 4 vCPUs (AMD EPYC), summing to 27 s.", "Its runs, timed or not, include those on the perfect crystal, and the semilocal search for the defect's structures."]}}